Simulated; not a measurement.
{"formula": "Sr5CaBr12", "space_group": "C2/m", "property": "orbital make-up of the electronic states", "method": {"name": "r²SCAN+rVV10, with Löwdin's projections of the states", "program": "our DFT code", "known_error": "In our tests on 61 crystals, our DFT code and VASP agreed within 0.05 eV on a centre and 1 point on a share nine times in ten, but another choice of orbitals often changes a share by 10 to 60% of itself, and typically moves a centre by 0.1 eV, or by 0.3 for an early metal's d and 0.7 for a metal's p."}, "notes": ["Our DFT code projects the states on free atoms' orbitals, made orthogonal by Löwdin's method, and our own script averages over energy, so counts and shares are approximate.", "A shell's centre is the mean energy of the middle 80% of its filled states, over all its element's atoms, and its marks are the means around their 10% and 90% points. Its count includes its share of the bonds, so a formally empty shell has one too.", "Energies are from the valence-band top, and states are counted down to −17 eV. A shell may have gaps between its marks, so its centre is a mean and needn't be a level. Weight in a distant band can pull a mark far out, and the centre too.", "The shares of the highest filled and the lowest empty state are means over any states that are degenerate with them. Those within 0.3 eV can differ, since a flatter band nearby can outweigh that state.", "The rest of the states lies in shells that aren't named, such as most elements' outer s, or in no orbital, as between the atoms. At the lowest empty state it is so large that the named shells are a poor description. Most metals' empty p shells aren't projected on, so their neighbours' counts and shares take in part of that weight.", "The empty d shells of Sr and Ca are projected on for the shares, and not for the counts.", "The d shells of Sr and Ca are wide enough to take in part of the neighbours' states, so their weight in the filled states can be too high.", "These states are calculated without spin–orbit coupling, which would split Br 4p.", "The remaining notes are on the crystal's structure and ground state.", "The gap of a halide in r²SCAN+rVV10 is typically 25 to 35% too narrow, by our tests."], "values": {"filled_shells": {"Br 4p": {"electrons_per_atom": 5.8, "centre_eV": -1.22, "lower_mark_eV": -2.0, "upper_mark_eV": -0.5}}, "shares_within_0.3_eV_of_the_valence_band_top_percent": {"Br 4p": 98, "Sr 4d": 1, "the rest": 1}, "shares_within_0.3_eV_of_the_conduction_band_bottom_percent": {"Sr 4d": 61, "Ca 3d": 6, "Br 4p": 5, "the rest": 28}, "shares_of_the_highest_filled_state_percent": {"Br 4p": 99, "the rest": 1}, "shares_of_the_lowest_empty_state_percent": {"Sr 4d": 4, "Br 4p": 1, "Ca 3d": 1, "the rest": 95}}, "structure": {"cell": {"a": 7.813, "b": 13.532, "c": 12.4, "beta": 102.13}, "sites": [["Sr", "2a", 0, 0, 0], ["Sr", "4g", 0, 0.3332, 0], ["Sr", "4h", 0, 0.1667, 0.5], ["Ca", "2d", 0, 0.5, 0.5], ["Br", "4i", 0.2221, 0, 0.6249], ["Br", "4i", 0.3759, 0, 0.1283], ["Br", "8j", 0.2014, 0.3402, 0.6248], ["Br", "8j", 0.1229, 0.1668, 0.8692]], "relaxed_in": "r²SCAN+rVV10", "starting_structure": "a calculated one from the Alexandria database"}, "ground_state": {"method": "r²SCAN+rVV10", "program": "our DFT code", "energy_above_hull_meV_per_atom": 53, "magnetic_order": "none"}, "run_times": {"this_property": ["Our DFT code, r²SCAN+rVV10 single point with density of states, 2 runs (18 atoms, 48 k-points, 405-point k-mesh for the density of states): 78 to 99 s each on 16 vCPUs (Intel Xeon).", "Of these, the runs added for the analysis of the shells (methods run: r²SCAN+rVV10) used 21 vCPU-minutes.", "Of these, the runs added for the analysis of the band edges (methods run: r²SCAN+rVV10) used 26 vCPU-minutes.", "A calculation may also rest on runs that weren't added for it."]}}